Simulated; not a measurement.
{"material": "amorphous SiO₂/largely crystalline HfO₂ with an oxide layer of 75% Lu and 25% La", "family": "dipole layers between amorphous silica and largely crystalline hafnia", "design": {"dopant": "La", "codopant": "Lu", "share": 75}, "added_cations_1e14_per_cm2": {"La": 1.81, "Lu": 5.44}, "method": "Learned potentials made this structure. NEP89 quenched the two films, and PET-MAD relaxed them, and then, with every mass set to 25 u, melted the middle of the stack at 5000 K, held it at 3200 K for 4.5 ps, cooled it to 1400 K in 9 ps and then to 100 K, and relaxed it. r²SCAN at 500 eV (PAW, Γ point, dipole correction) then relaxed it for up to 12 steps, towards 0.12 eV/Å. Atoms tagged 0 stayed where the potentials put them, and those tagged 2 moved as one body. The undoped stacks' and crystalline oxides' values were calculated beforehand in the DFT code, with the same PAW files. A threshold shift is the vacuum step of a blank, which is the same stack with a layer of HfO₂, less this stack's.", "check_against_measurements": "This method missed its check: for six elements, differences between mean shifts were 0.32 V off, where 0.25 was allowed and predicting no change gives 0.44. That supports a large change's direction, and not its size. The other quantities are unchecked. No measured shift was compared for Lu.", "limits": "There is no silicon channel, gate metal or fixed charge, and the layer was put at the interface by hand. The potentials have no explicit long-range electrostatics. PET-MAD's energies favour large dipoles more than r²SCAN's do, so it probably exaggerates differences between layers. The slab's free faces can set its gap. The melt's height is fixed by an assumed volume for each oxide, which the added thickness mostly repeats.", "note": "This is one small glass. Its step scatters from glass to glass by 0.6 to 1.2 V, depending on the layer, so only the mean of many is a prediction. A state's shares are as the DFT code divides it among the atoms, and another division would give other shares.", "zero_of_the_shifts": "The blank only adds HfO₂ to HfO₂, which should shift nothing, yet its vacuum step lies 0.26 ± 0.05 V from that of the stack with no layer, for an unknown cause. So the zero of these shifts is unsure by about that much, and those from the blank were mostly more negative than the measured ones.", "threshold_shift_of_all_cells_V": {"mean": -0.294, "standard_error": 0.073, "cells": 128, "mean_from_the_stack_with_no_layer": -0.029}, "r2SCAN": {"vacuum_step_hafnia_less_silica_eV": -3.432, "slab_gap_eV": 2.79, "highest_filled_state_shares": {"O": 0.9, "Si": 0.03, "Hf": 0.0, "Lu": 0.07, "La": 0.0}, "lowest_empty_state_shares": {"O": 0.39, "Si": 0.0, "Hf": 0.61, "Lu": 0.0, "La": 0.0}, "threshold_shift_V": 1.751, "largest_force_left_eV_per_angstrom": 0.072, "dopants": {"La": {"effective_coordination_number": 4.39, "oxygen_bond_angstrom": 2.353, "share_of_its_oxygens_on_Si": 0.38, "share_of_its_oxygens_on_Hf": 0.38}, "Lu": {"effective_coordination_number": 4.86, "oxygen_bond_angstrom": 2.168, "share_of_its_oxygens_on_Si": 0.44, "share_of_its_oxygens_on_Hf": 0.56}}, "Si_O_Si_bridges": 38, "oxygens_on_one_Si": 20, "O_O_bonds": 0}, "structure_from_the_learned_potentials": {"cell_angstrom": [10.5, 10.5, 29.0], "elements": "O O Si O O Si O Si Si O O O Si O O O O O O O O O O Si O O O O O Si Si O Si Si O O O O Si O O O O Si Si O Si Si Si O O Si Si O Si O O O Si O O O Si O Si O O Si O O O Si O O Hf O O O Hf O Hf O O O O O O Hf O O Hf O O O O O Hf O Hf O Hf O Hf O Hf Hf O Hf Hf Hf O Hf O O Hf O O Hf O Hf O Hf O O O O O O O O Hf Hf O Hf O O O O Hf O Hf O O O Lu Lu O Lu O O Lu O O O O O La Lu Lu O La O O O", "tags": "10111001000001111011110001100110010111100010001010000010110100100001101012122121121112211211112112221122221222212121212211221221111211122221121211111111111111111111", "positions_angstrom": [[0.988, 2.92, 18.148], [4.267, 9.809, 8.633], [1.07, 4.751, 10.354], [4.562, 5.084, 16.08], [1.525, 4.814, 11.92], [1.011, 0.326, 6.586], [6.202, 9.382, 6.712], [0.754, 0.673, 13.753], [4.406, 6.244, 7.054], [1.91, 1.123, 5.484], [3.037, 5.492, 7.445], [6.726, 3.792, 5.025], [10.164, 8.204, 6.473], [1.049, 6.319, 9.854], [8.461, 2.407, 11.627], [0.148, 1.41, 10.413], [10.132, 3.993, 10.322], [7.624, 4.59, 7.443], [1.641, 9.732, 10.267], [2.228, 1.184, 13.44], [5.218, 1.313, 12.794], [3.311, 1.088, 10.11], [8.337, 10.475, 7.703], [10.288, 6.881, 9.014], [7.386, 8.302, 8.752], [1.968, 3.979, 9.231], [7.299, 8.327, 11.458], [5.408, 3.419, 7.306], [9.9, 5.67, 8.008], [0.194, 10.343, 10.768], [5.89, 6.006, 16.546], [10.489, 1.35, 7.291], [3.357, 1.663, 6.011], [1.054, 5.475, 13.371], [8.288, 2.269, 6.371], [10.253, 4.749, 14.027], [0.702, 7.035, 13.291], [2.367, 5.222, 14.374], [8.216, 8.374, 10.172], [9.252, 4.658, 5.521], [2.946, 2.609, 7.292], [0.332, 9.541, 5.86], [5.794, 5.8, 18.225], [2.288, 4.052, 7.62], [7.985, 3.82, 6.053], [8.599, 2.178, 9.007], [9.431, 2.527, 10.383], [4.647, 9.438, 7.092], [2.791, 10.419, 9.173], [0.233, 6.815, 5.838], [1.908, 10.267, 7.81], [6.268, 4.406, 8.296], [8.918, 1.454, 7.609], [4.84, 5.424, 5.689], [3.966, 5.183, 14.438], [10.433, 8.205, 8.087], [0.149, 10.258, 12.433], [6.342, 3.933, 9.795], [7.622, 9.087, 7.366], [9.143, 7.047, 10.133], [4.16, 0.255, 6.239], [5.475, 5.844, 8.263], [9.643, 0.744, 18.852], [4.175, 7.852, 6.845], [10.364, 5.351, 6.476], [8.543, 8.26, 6.313], [1.026, 4.237, 6.619], [4.152, 8.316, 14.128], [4.567, 6.645, 13.921], [4.233, 2.712, 5.095], [3.583, 1.028, 16.521], [5.255, 3.833, 5.71], [5.622, 7.647, 20.275], [6.722, 0.74, 23.915], [6.864, 2.644, 19.799], [6.725, 4.239, 23.925], [1.471, 0.738, 23.916], [9.894, 0.785, 17.279], [2.767, 9.48, 23.546], [5.708, 8.865, 14.289], [6.953, 5.923, 19.936], [9.492, 2.488, 22.156], [5.886, 9.315, 18.339], [8.596, 10.107, 14.756], [5.586, 2.609, 18.272], [9.164, 7.74, 23.968], [6.77, 5.986, 21.963], [4.389, 7.72, 18.536], [5.639, 4.267, 20.338], [6.767, 9.489, 21.958], [1.754, 2.526, 19.895], [2.956, 0.881, 19.712], [7.324, 5.144, 13.071], [8.077, 4.423, 19.37], [6.771, 2.496, 21.961], [2.952, 7.742, 20.132], [1.676, 6.004, 19.796], [1.519, 5.984, 21.963], [2.769, 2.483, 23.549], [6.723, 7.741, 23.916], [9.746, 7.906, 18.462], [0.067, 5.978, 18.327], [8.018, 9.486, 23.542], [4.239, 9.482, 22.156], [0.105, 0.737, 22.442], [8.02, 2.486, 23.546], [4.675, 3.941, 13.76], [8.019, 5.986, 23.548], [2.768, 5.981, 23.551], [0.104, 7.736, 22.442], [3.912, 7.734, 23.973], [8.727, 1.414, 15.648], [3.917, 4.232, 23.975], [3.319, 9.341, 18.212], [5.353, 7.734, 22.445], [0.418, 7.764, 20.31], [4.242, 5.984, 22.162], [9.824, 4.001, 18.268], [1.471, 7.733, 23.918], [0.108, 4.237, 22.446], [6.101, 0.731, 20.206], [7.2, 9.039, 15.734], [9.164, 0.734, 23.967], [9.49, 9.488, 22.15], [8.828, 9.889, 19.252], [3.912, 0.728, 23.969], [1.522, 2.493, 21.962], [5.559, 7.563, 16.577], [0.336, 4.235, 20.327], [8.744, 2.073, 19.186], [7.024, 9.302, 19.895], [5.358, 4.236, 22.45], [2.884, 4.177, 19.926], [1.919, 9.441, 19.797], [10.226, 1.743, 14.348], [4.244, 2.486, 22.162], [1.517, 9.484, 21.959], [9.167, 4.235, 23.969], [5.353, 0.734, 22.443], [8.162, 7.496, 19.762], [8.392, 4.482, 14.618], [1.474, 4.236, 23.924], [8.503, 8.188, 17.03], [9.492, 5.986, 22.159], [4.23, 4.304, 18.354], [2.135, 9.952, 16.394], [3.237, 8.533, 15.412], [6.66, 7.16, 13.015], [0.823, 9.139, 18.119], [0.772, 9.895, 14.8], [3.554, 0.358, 12.052], [3.086, 6.15, 18.248], [3.657, 8.877, 12.728], [7.493, 2.687, 14.545], [7.236, 5.464, 15.971], [8.105, 7.627, 14.38], [5.16, 1.852, 14.91], [9.907, 8.563, 13.758], [4.678, 0.608, 18.259], [9.337, 9.591, 10.305], [6.394, 3.207, 11.882], [0.342, 0.751, 20.051], [6.808, 0.534, 16.29], [9.09, 3.49, 16.523]]}, "structure_after_r2SCAN": {"cell_angstrom": [10.5, 10.5, 29.0], "elements": "O O Si O O Si O Si Si O O O Si O O O O O O O O O O Si O O O O O Si Si O Si Si O O O O Si O O O O Si Si O Si Si Si O O Si Si O Si O O O Si O O O Si O Si O O Si O O O Si O O Hf O O O Hf O Hf O O O O O O Hf O O Hf O O O O O Hf O Hf O Hf O Hf O Hf Hf O Hf Hf Hf O Hf O O Hf O O Hf O Hf O Hf O O O O O O O O Hf Hf O Hf O O O O Hf O Hf O O O Lu Lu O Lu O O Lu O O O O O La Lu Lu O La O O O", "tags": "10111001000001111011110001100110010111100010001010000010110100100001101012122121121112211211112112221122221222212121212211221221111211122221121211111111111111111111", "positions_angstrom": [[1.081, 2.323, 17.96], [4.267, 9.809, 8.633], [1.083, 4.715, 10.33], [4.664, 4.509, 15.849], [1.616, 4.676, 11.868], [1.011, 0.326, 6.586], [6.202, 9.382, 6.712], [0.772, 0.322, 13.742], [4.406, 6.244, 7.054], [1.91, 1.123, 5.484], [3.037, 5.492, 7.445], [6.726, 3.792, 5.025], [10.164, 8.204, 6.473], [1.037, 6.296, 9.87], [8.484, 2.369, 11.651], [0.147, 1.371, 10.421], [10.137, 3.97, 10.323], [7.624, 4.59, 7.443], [1.655, 9.683, 10.231], [2.289, 0.79, 13.526], [5.181, 0.815, 12.633], [3.294, 1.056, 10.141], [8.337, 10.475, 7.703], [10.288, 6.881, 9.014], [7.386, 8.302, 8.752], [1.98, 3.952, 9.221], [7.36, 8.243, 11.492], [5.408, 3.419, 7.306], [9.9, 5.67, 8.008], [0.194, 10.296, 10.713], [5.994, 5.426, 16.322], [10.489, 1.35, 7.291], [3.357, 1.663, 6.011], [1.076, 5.159, 13.35], [8.288, 2.269, 6.371], [10.277, 4.34, 13.867], [0.707, 6.714, 13.383], [2.363, 4.815, 14.366], [8.215, 8.362, 10.162], [9.252, 4.658, 5.521], [2.946, 2.609, 7.292], [0.332, 9.541, 5.86], [5.897, 5.211, 18.003], [2.288, 4.052, 7.62], [7.985, 3.82, 6.053], [8.599, 2.178, 9.007], [9.442, 2.506, 10.388], [4.647, 9.438, 7.092], [2.8, 10.424, 9.145], [0.233, 6.815, 5.838], [1.908, 10.267, 7.81], [6.268, 4.406, 8.296], [8.918, 1.454, 7.609], [4.84, 5.424, 5.689], [3.961, 4.729, 14.259], [10.433, 8.205, 8.087], [0.191, 10.051, 12.352], [6.346, 3.932, 9.795], [7.622, 9.087, 7.366], [9.159, 7.046, 10.148], [4.16, 0.255, 6.239], [5.475, 5.844, 8.263], [9.743, 0.168, 18.697], [4.175, 7.852, 6.845], [10.364, 5.351, 6.476], [8.543, 8.26, 6.313], [1.026, 4.237, 6.619], [4.145, 7.856, 13.99], [4.548, 6.19, 13.741], [4.233, 2.712, 5.095], [3.63, 0.574, 16.398], [5.255, 3.833, 5.71], [5.732, 7.058, 20.087], [6.874, 0.146, 23.718], [6.982, 2.072, 19.605], [6.877, 3.646, 23.728], [1.623, 0.144, 23.718], [9.926, 0.233, 17.12], [2.918, 8.886, 23.349], [5.699, 8.399, 14.165], [7.049, 5.336, 19.721], [9.644, 1.894, 21.959], [6.069, 8.632, 18.101], [8.541, 9.664, 14.664], [5.726, 2.065, 18.077], [9.316, 7.146, 23.77], [6.922, 5.392, 21.766], [4.481, 7.142, 18.324], [5.765, 3.688, 20.16], [6.919, 8.896, 21.761], [1.892, 1.931, 19.685], [3.08, 0.298, 19.548], [7.249, 4.716, 12.924], [8.19, 3.848, 19.182], [6.923, 1.902, 21.764], [3.075, 7.162, 19.918], [1.783, 5.421, 19.581], [1.671, 5.39, 21.766], [2.921, 1.89, 23.352], [6.875, 7.147, 23.72], [9.86, 7.335, 18.256], [0.184, 5.402, 18.133], [8.17, 8.892, 23.345], [4.391, 8.888, 21.959], [0.257, 0.144, 22.245], [8.171, 1.892, 23.349], [4.581, 3.491, 13.491], [8.171, 5.393, 23.351], [2.92, 5.388, 23.354], [0.256, 7.143, 22.245], [4.064, 7.14, 23.776], [8.687, 0.952, 15.558], [4.069, 3.638, 23.778], [3.479, 8.806, 18.024], [5.505, 7.14, 22.248], [0.543, 7.166, 20.122], [4.393, 5.39, 21.966], [9.932, 3.434, 18.07], [1.622, 7.14, 23.721], [0.26, 3.643, 22.249], [6.237, 0.128, 19.982], [7.202, 8.502, 15.616], [9.315, 0.14, 23.77], [9.642, 8.894, 21.953], [8.954, 9.301, 19.106], [4.063, 0.135, 23.772], [1.673, 1.9, 21.765], [5.614, 6.968, 16.344], [0.471, 3.656, 20.147], [8.863, 1.496, 19.065], [7.149, 8.691, 19.691], [5.51, 3.642, 22.252], [3.016, 3.579, 19.706], [2.076, 8.894, 19.597], [10.202, 1.365, 14.31], [4.396, 1.892, 21.965], [1.669, 8.891, 21.762], [9.319, 3.641, 23.772], [5.505, 0.14, 22.246], [8.28, 6.891, 19.547], [8.4, 3.939, 14.315], [1.626, 3.643, 23.727], [8.599, 7.645, 16.855], [9.643, 5.393, 21.962], [4.324, 3.702, 18.096], [2.166, 9.504, 16.252], [3.264, 8.062, 15.299], [6.653, 6.774, 12.8], [0.937, 8.596, 17.954], [0.74, 9.488, 14.698], [3.44, -0.055, 11.964], [3.182, 5.563, 18.044], [3.616, 8.449, 12.618], [7.431, 2.169, 14.449], [7.357, 4.918, 15.761], [8.082, 7.195, 14.201], [5.099, 1.408, 14.715], [9.834, 8.234, 13.535], [4.968, 0.012, 17.908], [9.313, 9.594, 10.249], [6.256, 2.794, 11.67], [0.456, 0.17, 19.877], [6.7, -0.001, 16.263], [9.125, 2.959, 16.38]]}, "run_times": ["melt and quench of 2 cells with the learned potential PET-MAD, 64 runs (164 atoms): 2,063 to 4,478 s each on 4 vCPUs (AMD EPYC, Intel Xeon).", "r²SCAN relaxation, 128 runs (164 atoms): 134 to 1,118 s each on 16 vCPUs (AMD EPYC, Intel Xeon).", "HSE06 single point, 4 runs (164 atoms): 460 to 933 s each on 16 vCPUs (AMD EPYC, Intel Xeon)."]}